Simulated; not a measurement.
{"formula": "LaAg7Al5", "space_group": "Imm2", "property": "relaxed structure and formation energy", "method": {"name": "r²SCAN", "program": "dft", "known_error": "On alloys and other crystals with few anions or none in our tests, it missed measured formation enthalpies by 0.05 eV per atom and volumes by 1.5% on average. Its competing phases and elements may have used any of our builds. Put on one zero, their energies agreed within 0.13 meV per atom in nine of ten, but about one magnetic run in fifty ended in another state."}, "notes": ["A learned potential took the relaxation's first steps, and DFT finished it. No distortion of lower symmetry was looked for, except any that an order of spins or orbitals brings, so the crystal may be unstable against one.", "The hull is built from a list of measured and predicted phases of these elements, in the same method. Most of those were relaxed by a learned potential and then loosely by DFT, which in a few left the potential's cell as it was.", "In our tests the cohesive energies of 22 transition metals missed by 0.4 eV per atom on average, and a compound carries its elements' errors in proportion.", "The states at the Fermi level are averaged over about 0.1 eV.", "A label such as Ag1 counts that element's sites, in the structure's order.", "The formation energy is relative to double hcp La, fcc Ag and fcc Al.", "Our list of phases has no other structure of this formula, so none was compared."], "structure": {"cell": {"a": 5.376, "b": 9.38, "c": 9.26}, "sites": [["La", "2a", 0, 0, 0], ["Ag", "2a", 0, 0, 0.34], ["Ag", "2a", 0, 0, 0.65], ["Ag", "2b", 0, 0.5, 0.2756], ["Ag", "4d", 0, 0.2887, 0.5048], ["Ag", "4d", 0, 0.3473, 0.9945], ["Al", "2b", 0, 0.5, 0.7279], ["Al", "8e", 0.2483, 0.2541, 0.2509]], "relaxed_in": "r²SCAN", "before_relaxation": {"source": "a calculated one from the Alexandria database", "space_group": "Imm2", "cell": {"a": 5.437, "b": 9.433, "c": 9.33}, "sites": [["La", "2a", 0, 0, 0], ["Ag", "2a", 0, 0, 0.3384], ["Ag", "2a", 0, 0, 0.6518], ["Ag", "2b", 0, 0.5, 0.2769], ["Ag", "4d", 0, 0.2899, 0.506], ["Ag", "4d", 0, 0.3464, 0.9944], ["Al", "2b", 0, 0.5, 0.7267], ["Al", "8e", 0.248, 0.2537, 0.2517]]}}, "values": {"formation_energy_eV_per_atom": -0.223, "energy_above_hull_meV_per_atom": 0, "cohesive_energy_eV_per_atom": 3.45, "band_gap_eV": 0.0, "states_at_fermi_level_per_eV_per_atom": 0.34, "unenhanced_sommerfeld_coefficient_mJ_per_K2_per_mol_of_atoms": 0.79, "density_g_per_cm3": 7.32, "volume_Å3_per_atom": 17.96, "magnetic_order": "none", "dimensions_of_bonding": 3, "is_polar": true, "nearest_neighbours_Å": {"Ag–Al": 2.67, "Al–Al": 2.67, "La–Ag": 3.15}, "neighbours": {"La": "10 Ag at 3.15 to 3.40 Å and 10 Al (2 at 3.42, 4 at 3.53 and 4 at 3.59 Å)", "Ag1": "6 Al (4 at 2.85 and 2 at 2.88 Å), 7 Ag (1 at 2.87, 2 at 3.11 and 4 at 3.36 Å) and 1 La at 3.15 Å", "Ag2": "4 Al at 2.83 Å, 9 Ag at 2.87 to 3.37 Å and 1 La at 3.24 Å", "Ag3": "4 Al at 2.67 Å, 6 Ag (2 at 2.90, 2 at 2.93 and 2 at 2.97 Å) and 2 La at 3.40 Å [distorted icosahedron]", "Ag4": "5 Al (2 at 2.68, 2 at 2.72 and 1 at 2.86 Å), 5 Ag at 2.90 to 3.11 Å and 2 La at 3.34 Å [distorted icosahedron]", "Ag5": "5 Al (2 at 2.80, 1 at 2.85 and 2 at 2.86 Å), 8 Ag (4 at 2.86 to 2.98 and 4 at 3.36 to 3.37 Å) and 1 La at 3.26 Å", "Al1": "4 Al at 2.75 Å, 6 Ag (2 at 2.85, 2 at 2.86 and 2 at 2.88 Å) and 2 La at 3.42 Å [distorted icosahedron]", "Al2": "3 Al (1 at 2.67, 1 at 2.71 and 1 at 2.75 Å), 7 Ag at 2.67 to 2.86 Å and 2 La at 3.53 and 3.59 Å [icosahedron]"}, "lowest_mixture_of_other_formulas": [{"formula": "Ag3Al", "space_group": "R3", "share_of_atoms": 0.513, "formation_energy_eV_per_atom": -0.064, "structure_is_from": "the Materials Project"}, {"formula": "LaAg2Al3", "space_group": "P6/mmm", "share_of_atoms": 0.462, "formation_energy_eV_per_atom": -0.414, "structure_is_from": "Alexandria"}, {"formula": "Al", "share_of_atoms": 0.026}], "energy_above_that_mixture_meV_per_atom": 0}, "notes_on_the_results": {"notes": ["The relaxed crystal is itself among the listed phases, one from Alexandria.", "No lower state came from starting with parallel spins."]}, "run_times": {"relaxation_and_ground_state": ["The learned potential PET-MAD, first guess at the structure, which DFT may not use (13 atoms): 13 s on 4 vCPUs (AMD EPYC).", "r²SCAN single point, 5 runs (13 atoms): from 19 s (160 k-points, light settings) to 41 s (384 k-points) on 4 vCPUs, summing to 2.5 min.", "r²SCAN relaxation, 2 runs (13 atoms): 42 s (160 k-points, 5 steps) and 1.8 min (384 k-points, 4 steps) on 4 vCPUs (Intel Xeon).", "r²SCAN single point with band energies (13 atoms, 180 k-points, bands at 145 k-points): 73 s on 4 vCPUs (Intel Xeon 6975P-C).", "Together these used 26 vCPU-minutes."]}}